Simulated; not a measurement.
{"formula": "C10H13N5OS", "space_group": "C2", "property": "Bader charges", "method": {"name": "r²SCAN+rVV10, with Bader's analysis of the density", "program": "our DFT code", "known_error": "In our tests on over 100 crystals, our DFT code's and VASP's mean charges of an element differed by 0.01 e in the median, and by about 0.3 e at most, in perchlorates, where our DFT code's match a calculation with all the electrons."}, "notes": ["Sites are numbered by element in the order of the structure's list, and are given only where an element's atoms differ by 0.05 e or more.", "A Bader charge is not an oxidation state: in a salt it's usually smaller, and in an alloy it also counts how the atoms share the space.", "Our own script averages the atoms' charges, and gives any maximum of the density on a bond between two like atoms of a non-metal or metalloid to those atoms.", "The remaining notes are on the crystal's structure and ground state.", "In a crystal of molecules, the gap in r²SCAN+rVV10 was typically 35 to 45% narrower than by G₀W₀ in our tests."], "structure": {"cell": {"a": 11.418, "b": 5.812, "c": 16.401, "beta": 95.52}, "sites": [["C", "4c", 0.0429, 0, 0.1878], ["C", "4c", 0.0799, 0.7015, 0.7129], ["C", "4c", 0.0874, 0.782, 0.2104], ["C", "4c", 0.1058, 0.1472, 0.1417], ["C", "4c", 0.1279, 0.5184, 0.6632], ["C", "4c", 0.1244, 0.6699, 0.9592], ["C", "4c", 0.1974, 0.7196, 0.1864], ["C", "4c", 0.2148, 0.0827, 0.1176], ["C", "4c", 0.2393, 0.3669, 0.8595], ["C", "4c", 0.2478, 0.8417, 0.4123], ["H", "4c", 0.0412, 0.057, 0.7941], ["H", "4c", 0.0622, 0.8533, 0.6732], ["H", "4c", 0.0731, 0.5088, 0.2856], ["H", "4c", 0.0558, 0.6287, 0.9103], ["H", "4c", 0.0713, 0.3162, 0.125], ["H", "4c", 0.0972, 0.8165, 0.9939], ["H", "4c", 0.1064, 0.1654, 0.3442], ["H", "4c", 0.1309, 0.0748, 0.5605], ["H", "4c", 0.1488, 0.7515, 0.7607], ["H", "4c", 0.1416, 0.5222, 0.9999], ["H", "4c", 0.1554, 0.3111, 0.8781], ["H", "4c", 0.1934, 0.3035, 0.4127], ["H", "4c", 0.2324, 0.5506, 0.2027], ["O", "4c", 0.2296, 0.7411, 0.9263], ["N", "4c", 0.023, 0.6229, 0.2512], ["N", "4c", 0.0752, 0.3278, 0.6389], ["N", "4c", 0.1532, 0.221, 0.5931], ["N", "4c", 0.1905, 0.2239, 0.3569], ["N", "4c", 0.2356, 0.5338, 0.6339], ["S", "4c", 0.1291, 0.7774, 0.4608]], "relaxed_in": "r²SCAN+rVV10", "starting_structure": "a measured one from the Crystallography Open Database"}, "values": {"mean_charges_e": {"C": 0.35, "H": 0.17, "O": -1.16, "N": -0.9, "S": -0.05}, "charges_of_unlike_sites_e": {"C1": -0.04, "C2": 0.44, "C3": 0.4, "C4": -0.02, "C5": 1.12, "C6": 0.45, "C7": -0.03, "C8": 0.5, "C9": -0.02, "C10": 0.69, "H1": 0.05, "H2": 0.05, "H3": 0.43, "H4": 0.03, "H5": 0.06, "H6": 0.05, "H7": 0.44, "H8": 0.5, "H9": 0.07, "H10": 0.06, "H11": 0.06, "H12": 0.41, "H13": 0.05, "N1": -1.22, "N2": -0.77, "N3": -0.88, "N4": -0.7, "N5": -0.94}, "mean_basin_volumes_Å3": {"C": 9.0, "H": 5.3, "O": 14.4, "N": 13.0, "S": 29.3}}, "ground_state": {"method": "r²SCAN+rVV10", "program": "our DFT code", "energy_above_hull_meV_per_atom": 241, "magnetic_order": "none"}, "run_times": {"this_property": ["Our DFT code, r²SCAN+rVV10 single point with Bader charges (60 atoms, 80 k-points): 37 s on 16 vCPUs (AMD EPYC)."]}}